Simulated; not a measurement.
{"material": "monolayer BiOI on RuO₂(110)", "family": "contacts to monolayer semiconductors", "design": {"channel": "BiOI", "contact": "RuO2", "face": null}, "system": "monolayer BiOI on RuO₂(110)", "channel": "BiOI", "contact": "RuO₂", "contact_structure": "rutile", "contact_face": "(110)", "method": "One unstrained sheet on a slab of the contact, relaxed in r²SCAN+rVV10 by our DFT code, with 0.1 eV of Gaussian smearing, from a structure that the learned potential PET-MAD had chosen and relaxed. The Fermi level and the electrostatic potential are from r²SCAN+rVV10 single points in our DFT code. The work of separation is from r²SCAN+rVV10 single points on the whole and its two parts, in our DFT code. The free sheet's HSE06 band edges, from our DFT code, with spin–orbit shifts from HSE06 runs with and without the coupling in our DFT code, are placed by the electrostatic potential at the sheet's innermost atoms. The values are the cells' weighted mean. The check against measurements used spin–orbit shifts from r²SCAN+rVV10 in VASP, and wasn't repeated with the shifts that are used here.", "check_against_measurements": {"summary": "Against published spectra of 18 monolayers on clean conductors (such as those of Bruix et al.), hole barriers were 0.20 eV off (root mean square, and 0.64 at worst), and the change from one channel to another 0.13 eV off, while three monolayer transistors' electron barriers (Xing et al. and Liu et al.) were 0.16 to 0.63 eV under the calculated ones. The change from one contact to another is much less sure: in those spectra it was 0.23 eV off, no better than predicting no change (0.20), and in devices, mostly of thicker flakes that were calculated as one sheet, it was 0.34 eV off against 0.42, a gain that rests on one laboratory's series, with only 5 of 14 large calculated changes measured at half their size or more. One more measured contact gave no result, as its relaxation didn't settle. A later comparison, with one spectrum each of MoSSe, WSSe, PtTe₂, phosphorene, arsenene and PbI₂ (such as that of Sakano et al.), was worse: their hole barriers were 0.38 eV off (0.73 for phosphorene), and a change of channel 0.41 eV, against 0.73 for predicting none. Beyond those, only the dichalcogenides of Mo and W, PtSe₂, InSe and GaSe were compared. The other properties, the metallic compounds and most of the other contacts weren't.", "properties": {"electron barrier": {"bar": "missed, with an error of 0.23 eV in a change of contact in spectra, against 0.20 for predicting no change, though it met the bar in devices and, over all the spectra, for a change of channel", "least_change_taken_as_resolved": "0.45 eV"}, "hole barrier": {"bar": "missed, with an error of 0.23 eV in a change of contact in spectra, against 0.20 for predicting no change, though it met the bar in devices and, over all the spectra, for a change of channel", "least_change_taken_as_resolved": "0.45 eV"}}, "failed": {"a barrier's change between two contacts, against spectra": "an error in a change of 0.23 eV, against a bar of 0.40 and 0.20 for predicting no change, though it beat that against devices"}}, "limits": "This is an ideal, clean and static contact to an undoped sheet, unlike a metal that is evaporated straight onto one. The free sheet's edges are moved rigidly, which leaves out the contact's screening of the gap and the mixing of their states. Barriers read from transistors can be far lower. Only pure Fe, Co and Ni have spin, and no charge density wave is looked for, though a contact's free top layer can relax into one. The sheet can shift one thin slab's work function by up to about 0.3 eV.", "definitions": "The electron barrier is the sheet's conduction edge less the Fermi level, and the hole barrier the Fermi level less its valence edge. The spacing is between the two facing planes of atoms. The work of separation parts the two without letting either relax.", "free_sheet": {"structure": "matlockite type", "lattice_A": [3.984, 3.984], "ionisation_energy_eV": 6.767, "electron_affinity_eV": 4.824}, "values": {"electron_barrier_eV": 0.192, "hole_barrier_eV": 1.751, "work_function_of_slab_underside_eV": 5.489, "vacuum_level_change_on_adding_sheet_eV": -0.442, "rigid_work_of_separation_J_per_m2": 0.415, "spacing_between_outer_planes_A": 2.353}, "cells": [{"contact_thickness": "9 planes", "contact_strains": [0.0145, -0.0024], "area_A2": 79.38, "weight": 0.5, "values": {"electron_barrier_eV": 0.181, "hole_barrier_eV": 1.762, "work_function_of_slab_underside_eV": 5.487, "vacuum_level_change_on_adding_sheet_eV": -0.452, "rigid_work_of_separation_J_per_m2": 0.418, "spacing_between_outer_planes_A": 2.347}, "largest_force_eV_per_A": 0.012, "structure_from_learned_potential": {"cell_A": [[3.984, 7.969, 0.0], [-7.969, 3.984, 0.0], [0.0, 0.0, 31.152]], "symbols": ["Bi", "I", "Bi", "O", "O", "I", "Bi", "I", "Bi", "O", "O", "I", "Bi", "I", "Bi", "O", "O", "I", "Bi", "I", "Bi", "O", "O", "I", "Bi", "I", "Bi", "O", "O", "I", "O", "O", "O", "O", "O", "O", "O", "O", "O", "O", "O", "O", "Ru", "Ru", "Ru", "Ru", "Ru", "Ru", "Ru", "Ru", "O", "O", "O", "O", "O", "O", "O", "O", "O", "O", "O", "O", "O", "O", "O", "O", "Ru", "Ru", "Ru", "Ru", "Ru", "Ru", "Ru", "Ru", "O", "O", "O", "O", "O", "O", "O", "O", "O", "O", "O", "O", "O", "O", "O", "O", "Ru", "Ru", "Ru", "Ru", "Ru", "Ru", "Ru", "Ru", "O", "O", "O", "O"], "positions_A": [[-4.507, 10.485, 22.278], [-2.52, 12.455, 24.152], [-2.521, 12.454, 19.825], [-4.498, 12.469, 21.02], [-2.502, 10.49, 21.036], [-4.513, 10.397, 18.04], [-4.512, 14.443, 22.261], [-2.522, 16.442, 24.129], [-2.498, 16.455, 19.836], [-4.526, 16.422, 21.053], [-2.534, 14.422, 21.036], [-4.524, 14.555, 17.65], [-0.526, 6.481, 22.28], [1.467, 8.465, 24.144], [1.436, 8.462, 19.812], [-0.509, 8.488, 21.054], [1.477, 6.494, 21.066], [-0.522, 6.482, 18.171], [-0.521, 10.47, 22.261], [1.461, 12.46, 24.144], [1.488, 12.461, 19.814], [-0.535, 12.441, 21.019], [1.466, 10.465, 21.016], [-0.503, 10.364, 17.667], [-0.528, 14.429, 22.277], [1.466, 16.436, 24.129], [1.437, 16.425, 19.835], [-0.526, 16.44, 21.082], [1.455, 14.432, 21.066], [-0.516, 14.52, 18.038], [0.997, 6.985, 15.54], [-1.996, 5.968, 15.538], [-0.006, 0.032, 15.53], [-4.976, 4.947, 15.53], [-4.863, 9.602, 14.468], [0.131, 4.616, 14.459], [-1.892, 10.59, 14.438], [-2.86, 3.614, 14.449], [-2.126, 1.367, 14.452], [-1.132, 8.335, 14.461], [0.891, 2.36, 14.441], [-4.108, 7.334, 14.467], [2.482, 7.483, 14.459], [-0.5, 6.474, 14.454], [-6.477, 4.482, 14.457], [-3.482, 5.466, 14.459], [1.996, 3.985, 14.337], [-0.987, 2.983, 14.375], [-2.997, 8.966, 14.337], [-3.998, 1.999, 14.373], [0.996, 6.973, 13.183], [-1.992, 5.977, 13.183], [0.0, 0.0, 13.183], [-4.981, 4.981, 13.183], [-3.984, 1.992, 12.47], [-2.988, 8.965, 12.47], [-0.996, 2.988, 12.47], [1.992, 3.984, 12.47], [2.103, 8.634, 11.252], [-0.886, 7.638, 11.252], [-6.862, 5.646, 11.252], [-3.874, 6.642, 11.252], [-3.099, 4.316, 11.252], [-6.087, 3.32, 11.252], [-0.11, 5.312, 11.252], [2.878, 6.308, 11.252], [-2.49, 2.49, 11.25], [-1.494, 9.463, 11.25], [0.498, 3.486, 11.25], [-4.482, 8.467, 11.25], [0.996, 6.973, 11.25], [-1.992, 5.977, 11.25], [0.0, 0.0, 11.25], [-4.981, 4.981, 11.25], [-3.984, 1.992, 10.007], [-2.988, 8.965, 10.007], [-0.996, 2.988, 10.007], [1.992, 3.984, 10.007], [-4.981, 4.981, 9.341], [0.0, 0.0, 9.341], [-1.992, 5.977, 9.341], [0.996, 6.973, 9.341], [-2.878, 3.653, 8.025], [-1.882, 10.626, 8.025], [0.11, 4.649, 8.025], [-4.87, 9.63, 8.025], [-4.095, 7.304, 8.025], [0.886, 2.324, 8.025], [-1.106, 8.3, 8.025], [-2.103, 1.327, 8.025], [-3.486, 5.479, 8.094], [-6.475, 4.482, 8.094], [-0.498, 6.475, 8.094], [2.49, 7.471, 8.094], [-3.984, 1.992, 8.094], [-2.988, 8.965, 8.094], [-0.996, 2.988, 8.094], [1.992, 3.984, 8.094], [-4.981, 4.981, 7.0], [0.0, 0.0, 7.0], [-1.992, 5.977, 7.0], [0.996, 6.973, 7.0]]}, "structure_after_dft": {"cell_A": [[3.984, 7.969, 0.0], [-7.969, 3.984, 0.0], [0.0, 0.0, 31.152]], "symbols": ["Bi", "I", "Bi", "O", "O", "I", "Bi", "I", "Bi", "O", "O", "I", "Bi", "I", "Bi", "O", "O", "I", "Bi", "I", "Bi", "O", "O", "I", "Bi", "I", "Bi", "O", "O", "I", "O", "O", "O", "O", "O", "O", "O", "O", "O", "O", "O", "O", "Ru", "Ru", "Ru", "Ru", "Ru", "Ru", "Ru", "Ru", "O", "O", "O", "O", "O", "O", "O", "O", "O", "O", "O", "O", "O", "O", "O", "O", "Ru", "Ru", "Ru", "Ru", "Ru", "Ru", "Ru", "Ru", "O", "O", "O", "O", "O", "O", "O", "O", "O", "O", "O", "O", "O", "O", "O", "O", "Ru", "Ru", "Ru", "Ru", "Ru", "Ru", "Ru", "Ru", "O", "O", "O", "O"], "positions_A": [[-4.507, 10.487, 22.213], [-2.515, 12.458, 24.081], [-2.516, 12.458, 19.775], [-4.493, 12.472, 20.961], [-2.499, 10.496, 20.978], [-4.53, 10.395, 17.996], [-4.511, 14.444, 22.199], [-2.517, 16.446, 24.047], [-2.485, 16.459, 19.768], [-4.527, 16.424, 20.994], [-2.532, 14.421, 20.978], [-4.538, 14.545, 17.658], [-0.524, 6.481, 22.211], [1.471, 8.466, 24.066], [1.432, 8.47, 19.751], [-0.504, 8.492, 20.995], [1.482, 6.495, 21.004], [-0.522, 6.484, 18.125], [-0.52, 10.473, 22.2], [1.466, 12.466, 24.067], [1.504, 12.462, 19.751], [-0.538, 12.446, 20.96], [1.469, 10.467, 20.963], [-0.492, 10.375, 17.674], [-0.524, 14.431, 22.213], [1.47, 16.44, 24.046], [1.439, 16.427, 19.769], [-0.524, 16.443, 21.022], [1.456, 14.437, 21.003], [-0.501, 14.526, 17.991], [0.998, 6.994, 15.548], [-1.994, 5.954, 15.545], [-0.007, 0.039, 15.537], [-4.973, 4.94, 15.537], [-4.864, 9.61, 14.448], [0.127, 4.624, 14.446], [-1.887, 10.599, 14.428], [-2.863, 3.621, 14.445], [-2.119, 1.358, 14.445], [-1.123, 8.325, 14.446], [0.891, 2.35, 14.429], [-4.101, 7.324, 14.448], [2.484, 7.488, 14.468], [-0.497, 6.474, 14.462], [-6.475, 4.482, 14.466], [-3.481, 5.461, 14.468], [1.997, 3.984, 14.33], [-0.988, 2.983, 14.368], [-2.993, 8.965, 14.329], [-3.993, 1.997, 14.365], [0.996, 6.973, 13.186], [-1.992, 5.977, 13.186], [0.0, 0.0, 13.186], [-4.981, 4.981, 13.186], [-3.984, 1.992, 12.473], [-2.988, 8.965, 12.473], [-0.996, 2.988, 12.473], [1.992, 3.984, 12.473], [2.103, 8.634, 11.266], [-0.886, 7.638, 11.266], [-6.862, 5.646, 11.266], [-3.874, 6.642, 11.266], [-3.099, 4.316, 11.266], [-6.087, 3.32, 11.266], [-0.11, 5.312, 11.266], [2.878, 6.308, 11.266], [-2.49, 2.49, 11.267], [-1.494, 9.463, 11.267], [0.498, 3.486, 11.267], [-4.482, 8.467, 11.267], [0.996, 6.973, 11.267], [-1.992, 5.977, 11.267], [0.0, 0.0, 11.267], [-4.981, 4.981, 11.267], [-3.984, 1.992, 10.029], [-2.988, 8.965, 10.029], [-0.996, 2.988, 10.029], [1.992, 3.984, 10.029], [-4.981, 4.981, 9.379], [0.0, 0.0, 9.379], [-1.992, 5.977, 9.379], [0.996, 6.973, 9.379], [-2.878, 3.653, 8.068], [-1.882, 10.626, 8.068], [0.11, 4.649, 8.068], [-4.87, 9.63, 8.068], [-4.095, 7.304, 8.068], [0.886, 2.324, 8.068], [-1.106, 8.3, 8.068], [-2.103, 1.327, 8.068], [-3.486, 5.479, 8.129], [-6.475, 4.482, 8.129], [-0.498, 6.475, 8.129], [2.49, 7.471, 8.129], [-3.984, 1.992, 8.129], [-2.988, 8.965, 8.129], [-0.996, 2.988, 8.129], [1.992, 3.984, 8.129], [-4.981, 4.981, 7.048], [0.0, 0.0, 7.048], [-1.992, 5.977, 7.048], [0.996, 6.973, 7.048]]}}, {"contact_thickness": "12 planes", "contact_strains": [0.0145, -0.0024], "area_A2": 79.38, "weight": 0.5, "values": {"electron_barrier_eV": 0.204, "hole_barrier_eV": 1.739, "work_function_of_slab_underside_eV": 5.492, "vacuum_level_change_on_adding_sheet_eV": -0.431, "rigid_work_of_separation_J_per_m2": 0.412, "spacing_between_outer_planes_A": 2.359}, "largest_force_eV_per_A": 0.02, "structure_from_learned_potential": {"cell_A": [[3.984, 7.969, 0.0], [-7.969, 3.984, 0.0], [0.0, 0.0, 34.306]], "symbols": ["Bi", "I", "Bi", "O", "O", "I", "Bi", "I", "Bi", "O", "O", "I", "Bi", "I", "Bi", "O", "O", "I", "Bi", "I", "Bi", "O", "O", "I", "Bi", "I", "Bi", "O", "O", "I", "O", "O", "O", "O", "O", "O", "O", "O", "O", "O", "O", "O", "Ru", "Ru", "Ru", "Ru", "Ru", "Ru", "Ru", "Ru", "O", "O", "O", "O", "O", "O", "O", "O", "O", "O", "O", "O", "O", "O", "O", "O", "Ru", "Ru", "Ru", "Ru", "Ru", "Ru", "Ru", "Ru", "O", "O", "O", "O", "O", "O", "O", "O", "O", "O", "O", "O", "O", "O", "O", "O", "Ru", "Ru", "Ru", "Ru", "Ru", "Ru", "Ru", "Ru", "O", "O", "O", "O", "O", "O", "O", "O", "O", "O", "O", "O", "O", "O", "O", "O", "Ru", "Ru", "Ru", "Ru", "Ru", "Ru", "Ru", "Ru", "O", "O", "O", "O"], "positions_A": [[-6.46, 8.464, 25.416], [-4.476, 10.457, 27.297], [-4.449, 10.457, 22.969], [-6.475, 10.435, 24.174], [-4.472, 8.459, 24.171], [-6.446, 8.359, 20.802], [-6.467, 12.423, 25.431], [-4.473, 14.432, 27.283], [-4.502, 14.419, 22.988], [-6.465, 14.434, 24.234], [-4.484, 12.427, 24.219], [-6.458, 12.514, 21.194], [-2.478, 4.494, 25.43], [-0.49, 6.466, 27.306], [-0.491, 6.464, 22.977], [-2.469, 6.479, 24.172], [-0.473, 4.5, 24.19], [-2.484, 4.406, 21.19], [-2.482, 8.453, 25.414], [-0.491, 10.454, 27.282], [-0.468, 10.464, 22.988], [-2.496, 10.432, 24.207], [-0.504, 8.431, 24.188], [-2.499, 8.558, 20.823], [-2.478, 12.446, 25.432], [-0.487, 14.43, 27.298], [-0.516, 14.428, 22.964], [-2.463, 14.453, 24.206], [-0.477, 12.459, 24.217], [-2.48, 12.441, 21.323], [1.0, 6.941, 18.681], [-1.998, 6.01, 18.681], [-0.004, -0.008, 18.691], [-4.978, 4.992, 18.69], [-4.851, 9.592, 17.602], [0.1, 4.614, 17.593], [-1.861, 10.594, 17.614], [-2.87, 3.625, 17.621], [-2.115, 1.357, 17.621], [-1.101, 8.337, 17.594], [0.86, 2.358, 17.613], [-4.117, 7.344, 17.605], [2.495, 7.458, 17.611], [-0.5, 6.474, 17.609], [-6.477, 4.483, 17.606], [-3.494, 5.492, 17.61], [1.979, 3.992, 17.528], [-1.004, 2.99, 17.491], [-2.979, 8.96, 17.526], [-3.98, 1.993, 17.491], [0.996, 6.973, 16.333], [-1.992, 5.977, 16.333], [0.0, 0.0, 16.333], [-4.981, 4.981, 16.333], [-3.984, 1.992, 15.625], [-2.988, 8.965, 15.625], [-0.996, 2.988, 15.625], [1.992, 3.984, 15.625], [2.103, 8.634, 14.402], [-0.886, 7.638, 14.402], [-6.862, 5.646, 14.402], [-3.874, 6.642, 14.402], [-3.099, 4.316, 14.402], [-6.087, 3.32, 14.402], [-0.11, 5.312, 14.402], [2.878, 6.308, 14.402], [-2.49, 2.49, 14.408], [-1.494, 9.463, 14.408], [0.498, 3.486, 14.408], [-4.482, 8.467, 14.408], [0.996, 6.973, 14.408], [-1.992, 5.977, 14.408], [0.0, 0.0, 14.408], [-4.981, 4.981, 14.408], [-3.984, 1.992, 13.191], [-2.988, 8.965, 13.191], [-0.996, 2.988, 13.191], [1.992, 3.984, 13.191], [-4.981, 4.981, 12.464], [0.0, 0.0, 12.464], [-1.992, 5.977, 12.464], [0.996, 6.973, 12.464], [-2.878, 3.653, 11.255], [-1.882, 10.626, 11.255], [0.11, 4.649, 11.255], [-4.87, 9.63, 11.255], [-4.095, 7.304, 11.255], [0.886, 2.324, 11.255], [-1.106, 8.3, 11.255], [-2.103, 1.327, 11.255], [-3.486, 5.479, 11.246], [-6.475, 4.482, 11.246], [-0.498, 6.475, 11.246], [2.49, 7.471, 11.246], [-3.984, 1.992, 11.246], [-2.988, 8.965, 11.246], [-0.996, 2.988, 11.246], [1.992, 3.984, 11.246], [-4.981, 4.981, 10.008], [0.0, 0.0, 10.008], [-1.992, 5.977, 10.008], [0.996, 6.973, 10.008], [1.992, 3.984, 9.342], [-0.996, 2.988, 9.342], [-2.988, 8.965, 9.342], [-3.984, 1.992, 9.342], [-3.874, 6.642, 8.025], [-6.862, 5.646, 8.025], [-0.886, 7.638, 8.025], [2.103, 8.634, 8.025], [2.878, 6.308, 8.025], [-0.11, 5.312, 8.025], [-6.087, 3.32, 8.025], [-3.099, 4.316, 8.025], [-4.482, 8.467, 8.095], [0.498, 3.486, 8.095], [-1.494, 9.463, 8.095], [-2.49, 2.49, 8.095], [-4.981, 4.981, 8.095], [0.0, 0.0, 8.095], [-1.992, 5.977, 8.095], [0.996, 6.973, 8.095], [1.992, 3.984, 7.0], [-0.996, 2.988, 7.0], [-2.988, 8.965, 7.0], [-3.984, 1.992, 7.0]]}, "structure_after_dft": {"cell_A": [[3.984, 7.969, 0.0], [-7.969, 3.984, 0.0], [0.0, 0.0, 34.306]], "symbols": ["Bi", "I", "Bi", "O", "O", "I", "Bi", "I", "Bi", "O", "O", "I", "Bi", "I", "Bi", "O", "O", "I", "Bi", "I", "Bi", "O", "O", "I", "Bi", "I", "Bi", "O", "O", "I", "O", "O", "O", "O", "O", "O", "O", "O", "O", "O", "O", "O", "Ru", "Ru", "Ru", "Ru", "Ru", "Ru", "Ru", "Ru", "O", "O", "O", "O", "O", "O", "O", "O", "O", "O", "O", "O", "O", "O", "O", "O", "Ru", "Ru", "Ru", "Ru", "Ru", "Ru", "Ru", "Ru", "O", "O", "O", "O", "O", "O", "O", "O", "O", "O", "O", "O", "O", "O", "O", "O", "Ru", "Ru", "Ru", "Ru", "Ru", "Ru", "Ru", "Ru", "O", "O", "O", "O", "O", "O", "O", "O", "O", "O", "O", "O", "O", "O", "O", "O", "Ru", "Ru", "Ru", "Ru", "Ru", "Ru", "Ru", "Ru", "O", "O", "O", "O"], "positions_A": [[-6.463, 8.465, 25.348], [-4.475, 10.458, 27.215], [-4.438, 10.454, 22.9], [-6.48, 10.438, 24.11], [-4.473, 8.458, 24.112], [-6.435, 8.372, 20.824], [-6.465, 12.423, 25.362], [-4.472, 14.432, 27.196], [-4.503, 14.42, 22.917], [-6.464, 14.435, 24.17], [-4.486, 12.43, 24.152], [-6.443, 12.516, 21.142], [-2.48, 4.493, 25.361], [-0.489, 6.467, 27.229], [-0.489, 6.467, 22.922], [-2.466, 6.479, 24.109], [-0.472, 4.503, 24.126], [-2.502, 4.399, 21.138], [-2.483, 8.452, 25.348], [-0.49, 10.454, 27.195], [-0.46, 10.465, 22.918], [-2.5, 10.433, 24.144], [-0.504, 8.429, 24.127], [-2.507, 8.54, 20.844], [-2.48, 12.444, 25.359], [-0.486, 14.428, 27.215], [-0.522, 14.432, 22.9], [-2.461, 14.453, 24.143], [-0.475, 12.456, 24.152], [-2.481, 12.44, 21.27], [1.003, 6.934, 18.679], [-1.999, 6.017, 18.68], [-0.002, -0.02, 18.689], [-4.979, 5.003, 18.688], [-4.854, 9.597, 17.592], [0.106, 4.621, 17.577], [-1.866, 10.6, 17.596], [-2.871, 3.633, 17.596], [-2.11, 1.349, 17.596], [-1.103, 8.329, 17.578], [0.869, 2.35, 17.594], [-4.111, 7.338, 17.592], [2.496, 7.454, 17.61], [-0.498, 6.475, 17.61], [-6.475, 4.483, 17.606], [-3.492, 5.496, 17.611], [1.984, 3.99, 17.508], [-1.001, 2.989, 17.474], [-2.981, 8.96, 17.506], [-3.98, 1.992, 17.474], [0.996, 6.973, 16.329], [-1.992, 5.977, 16.329], [0.0, 0.0, 16.329], [-4.981, 4.981, 16.329], [-3.984, 1.992, 15.621], [-2.988, 8.965, 15.621], [-0.996, 2.988, 15.621], [1.992, 3.984, 15.621], [2.103, 8.634, 14.417], [-0.886, 7.638, 14.417], [-6.862, 5.646, 14.417], [-3.874, 6.642, 14.417], [-3.099, 4.316, 14.417], [-6.087, 3.32, 14.417], [-0.11, 5.312, 14.417], [2.878, 6.308, 14.417], [-2.49, 2.49, 14.416], [-1.494, 9.463, 14.416], [0.498, 3.486, 14.416], [-4.482, 8.467, 14.416], [0.996, 6.973, 14.416], [-1.992, 5.977, 14.416], [0.0, 0.0, 14.416], [-4.981, 4.981, 14.416], [-3.984, 1.992, 13.197], [-2.988, 8.965, 13.197], [-0.996, 2.988, 13.197], [1.992, 3.984, 13.197], [-4.981, 4.981, 12.485], [0.0, 0.0, 12.485], [-1.992, 5.977, 12.485], [0.996, 6.973, 12.485], [-2.878, 3.653, 11.263], [-1.882, 10.626, 11.263], [0.11, 4.649, 11.263], [-4.87, 9.63, 11.263], [-4.095, 7.304, 11.263], [0.886, 2.324, 11.263], [-1.106, 8.3, 11.263], [-2.103, 1.327, 11.263], [-3.486, 5.479, 11.265], [-6.475, 4.482, 11.265], [-0.498, 6.475, 11.265], [2.49, 7.471, 11.265], [-3.984, 1.992, 11.265], [-2.988, 8.965, 11.265], [-0.996, 2.988, 11.265], [1.992, 3.984, 11.265], [-4.981, 4.981, 10.029], [0.0, 0.0, 10.029], [-1.992, 5.977, 10.029], [0.996, 6.973, 10.029], [1.992, 3.984, 9.379], [-0.996, 2.988, 9.379], [-2.988, 8.965, 9.379], [-3.984, 1.992, 9.379], [-3.874, 6.642, 8.065], [-6.862, 5.646, 8.065], [-0.886, 7.638, 8.065], [2.103, 8.634, 8.065], [2.878, 6.308, 8.065], [-0.11, 5.312, 8.065], [-6.087, 3.32, 8.065], [-3.099, 4.316, 8.065], [-4.482, 8.467, 8.131], [0.498, 3.486, 8.131], [-1.494, 9.463, 8.131], [-2.49, 2.49, 8.131], [-4.981, 4.981, 8.131], [0.0, 0.0, 8.131], [-1.992, 5.977, 8.131], [0.996, 6.973, 8.131], [1.992, 3.984, 7.05], [-0.996, 2.988, 7.05], [-2.988, 8.965, 7.05], [-3.984, 1.992, 7.05]]}}], "run_times": ["starting structure from the learned potential PET-MAD, 2 runs (102 to 126 atoms): 81 to 91 s each on 16 vCPUs (AMD EPYC).", "r²SCAN+rVV10 relaxation in our DFT code, 2 runs (102 to 126 atoms): 297 to 614 s each on 60 vCPUs (AMD EPYC).", "r²SCAN+rVV10 single point in our DFT code, 2 runs (102 to 126 atoms): 158 to 167 s each on 60 vCPUs (AMD EPYC).", "r²SCAN+rVV10 single points on the whole and its two parts in our DFT code, 2 runs (102 to 126 atoms): 96 to 159 s each on 60 vCPUs (AMD EPYC).", "HSE06 run on the free sheet of BiOI for its spin–orbit shifts, without the coupling, started from r²SCAN, in our DFT code (6 atoms): 30 s on 16 vCPUs (Intel Xeon).", "HSE06 run on the free sheet of BiOI for its spin–orbit shifts, with the coupling, started from r²SCAN, in our DFT code (6 atoms): 369 s on 16 vCPUs (Intel Xeon)."]}